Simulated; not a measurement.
{"formula": "Sr16V12O39", "space_group": "P1", "property": "band gap and magnetic moments under pressure", "method": {"name": "r²SCAN+U (U = 1 eV on V), from cells of slightly less and more volume with the shape and atoms relaxed, at 0 K", "program": "dft", "known_error": "In our tests of r²SCAN on nine mostly stiff crystals without moments, the gap's dE/d ln V was on average 1.0 eV from the measured one and its dE/dP 7 meV per GPa, though a soft crystal's error per GPa can be many times that, and those tests say nothing of a magnet's slopes."}, "notes": ["The remaining notes are on the crystal's structure and ground state.", "In our tests on oxides, the gap in r²SCAN with a U missed measured ones by 0.5 eV on average, and was about as often too wide as too narrow.", "r²SCAN+U can choose the wrong magnetic order, or give one to a crystal that really has none."], "caution": "Some of these results are doubtful; see the notes after them.", "structure": {"cell": {"a": 7.715, "b": 8.628, "c": 14.308, "alpha": 79.55, "beta": 82.26, "gamma": 63.45}, "sites": [["Sr", "1a", 0, 0, 0], ["Sr", "1a", 0.0267, 0.0703, 0.7332], ["Sr", "1a", 0.1624, 0.3757, 0.5448], ["Sr", "1a", 0.1919, 0.4439, 0.2741], ["Sr", "1a", 0.2314, 0.5111, 0.0004], ["Sr", "1a", 0.2685, 0.5757, 0.7341], ["Sr", "1a", 0.4168, 0.8659, 0.5442], ["Sr", "1a", 0.4492, 0.9307, 0.2742], ["Sr", "1a", 0.4827, -0.0001, 0.0004], ["Sr", "1a", 0.5184, 0.0698, 0.7367], ["Sr", "1a", 0.6731, 0.3748, 0.5445], ["Sr", "1a", 0.71, 0.4439, 0.2741], ["Sr", "1a", 0.7397, 0.5116, 0.0005], ["Sr", "1a", 0.7703, 0.5779, 0.7343], ["Sr", "1a", 0.928, 0.8664, 0.5438], ["Sr", "1a", 0.9658, 0.9308, 0.2741], ["V", "1a", 0.0611, 0.1544, 0.4134], ["V", "1a", 0.097, 0.22, 0.1373], ["V", "1a", 0.1298, 0.2915, 0.8611], ["V", "1a", 0.3122, 0.6506, 0.4157], ["V", "1a", 0.346, 0.7203, 0.1405], ["V", "1a", 0.383, 0.7863, 0.8598], ["V", "1a", 0.5601, 0.1471, 0.4307], ["V", "1a", 0.5984, 0.2239, 0.1245], ["V", "1a", 0.6309, 0.2933, 0.857], ["V", "1a", 0.8106, 0.6526, 0.418], ["V", "1a", 0.8472, 0.7186, 0.1398], ["V", "1a", 0.879, 0.797, 0.8573], ["O", "1a", -0.0007, 0.5501, 0.868], ["O", "1a", 0.0451, 0.1159, 0.5542], ["O", "1a", 0.0535, 0.6539, 0.4142], ["O", "1a", 0.0801, 0.1871, 0.2711], ["O", "1a", 0.1044, 0.7167, 0.141], ["O", "1a", 0.1123, 0.2557, 0.0044], ["O", "1a", 0.1295, 0.7913, 0.8624], ["O", "1a", 0.1458, 0.3294, 0.7214], ["O", "1a", 0.1877, 0.9004, 0.4138], ["O", "1a", 0.2231, 0.9684, 0.1365], ["O", "1a", 0.258, 0.034, 0.8648], ["O", "1a", 0.2905, 0.622, 0.5569], ["O", "1a", 0.3262, 0.6916, 0.2785], ["O", "1a", 0.3299, 0.1596, 0.4028], ["O", "1a", 0.3507, 0.2202, 0.1391], ["O", "1a", 0.3691, 0.7419, 0.0038], ["O", "1a", 0.3733, 0.2915, 0.8631], ["O", "1a", 0.3967, 0.831, 0.7178], ["O", "1a", 0.4321, 0.4102, 0.4164], ["O", "1a", 0.4785, 0.4471, 0.1573], ["O", "1a", 0.5017, 0.5504, 0.8588], ["O", "1a", 0.5412, 0.1203, 0.5601], ["O", "1a", 0.5685, 0.6537, 0.4144], ["O", "1a", 0.5913, 0.7168, 0.1407], ["O", "1a", 0.6124, 0.2593, 0.9981], ["O", "1a", 0.6306, 0.7915, 0.8629], ["O", "1a", 0.6498, 0.3245, 0.7199], ["O", "1a", 0.6847, 0.9085, 0.4107], ["O", "1a", 0.7099, 0.9852, 0.1552], ["O", "1a", 0.7605, 0.0311, 0.8622], ["O", "1a", 0.794, 0.6177, 0.5569], ["O", "1a", 0.792, 0.1596, 0.403], ["O", "1a", 0.8301, 0.686, 0.2725], ["O", "1a", 0.8424, 0.2201, 0.1392], ["O", "1a", 0.8538, 0.7704, 0.0108], ["O", "1a", 0.8863, 0.2916, 0.8631], ["O", "1a", 0.8994, 0.8242, 0.7195], ["O", "1a", 0.9378, 0.4009, 0.4136], ["O", "1a", 0.9699, 0.4744, 0.1373]], "relaxed_in": "r²SCAN+U (U = 1 eV on V)", "starting_structure": "a calculated one from the Materials Project"}, "values": {"gap_slope_with_pressure_meV_per_GPa": -6.6, "gap_slope_with_log_volume_eV": 0.97, "least_direct_gap_slope_with_log_volume_eV": null, "log_moment_slope_with_log_volume": 0.41, "hydrostatic_bulk_modulus_GPa": 147}, "ground_state": {"method": "r²SCAN+U", "program": "dft", "energy_above_hull_meV_per_atom": 0, "band_gap_eV": 0.34, "magnetic_order": "ferrimagnetic", "kind_of_order_is_decided_in_this_method": false}, "notes_on_the_results": {"notes": ["With 1% less and more volume (steps of 0.01 in ln V), and the shape and atoms relaxed, in the same magnetic order, the pressure changes by +1.51 and −1.43 GPa, which is a bulk modulus of 147 GPa. Each 1% of volume changes a by 0.31%, b by 0.32% and c by 0.36%, and the angles too.", "The r²SCAN+U gap changes by −10 meV when squeezed and by +10 meV when stretched, so dE/d ln V is 0.97 eV and dE/dP is −6.6 meV per GPa.", "The least direct gap is given no slope, since the cell folds the bands of a smaller one.", "The integral of the spin density's size, which is 0.23 μB per atom, changes by −0.42% when squeezed and by +0.41% when stretched, so d ln m/d ln V is 0.41. The net moment doesn't change.", "A slope of under 1 eV in the volume is within the method's error, so even its sign is unsure.", "The remaining notes are on the crystal's structure and ground state.", "The magnetic order is undecided, since the lowest states are too close to rank with confidence."]}, "run_times": {"this_property": ["r²SCAN+U relaxation in a fixed cell, 9 runs (67 atoms, 60 k-points, spin-polarised): from 11 min (4 steps) to 26 min (8 steps) on 16 vCPUs (AMD EPYC), summing to 2.8 h.", "r²SCAN+U single point with band energies, 3 runs (67 atoms, 60 k-points, spin-polarised): from 5.2 min to 5.8 min (both of those: bands at 50 k-points) on 16 vCPUs (AMD EPYC), summing to 17 min.", "Together these used 50 vCPU-hours."]}}